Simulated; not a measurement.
{"formula": "Ba2Pd3Ga", "space_group": "Cmcm", "property": "orbital make-up of the electronic states", "method": {"name": "r²SCAN, with Löwdin's projections of the states", "program": "our DFT code", "known_error": "In our tests on 61 crystals, our DFT code and VASP agreed within 0.05 eV on a centre and 1 point on a share nine times in ten, but another choice of orbitals often changes a share by 10 to 60% of itself, and typically moves a centre by 0.1 eV, or by 0.3 for an early metal's d and 0.7 for a metal's p."}, "notes": ["Our DFT code projects the states on free atoms' orbitals, made orthogonal by Löwdin's method, and our own script averages over energy, so counts and shares are approximate.", "A shell's centre is the mean energy of the middle 80% of its filled states, over all its element's atoms, and its marks are the means around their 10% and 90% points. Its count includes its share of the bonds, so a formally empty shell has one too.", "Energies are from the Fermi level, and states are counted down to −12 eV, or −17 for Ba 5p, Ga 4s and Ga 4p. A shell may have gaps between its marks, so its centre is a mean and needn't be a level. Weight in a distant band can pull a mark far out, and the centre too.", "Densities of states are of both spins, and are converged to about 5%, except beside narrow peaks and in dips. Those at the Fermi level are averaged over about 0.1 eV, so beside a steep edge they take in its tail.", "The rest of the states lies in shells that aren't named, such as most elements' outer s, or in no orbital, as between the atoms. Most metals' empty p shells aren't projected on, so their neighbours' counts and shares take in part of that weight.", "The empty d shell of Ba is projected on for the shares, and not for the counts.", "The d shell of Ba is wide enough to take in part of the neighbours' states, so its weight at the Fermi level can be too high.", "These states are calculated without spin–orbit coupling, which would split Ba 5p."], "structure": {"cell": {"a": 13.146, "b": 8.936, "c": 5.368}, "sites": [["Ba", "8g", 0.1496, 0.1832, 0.25], ["Pd", "4c", 0, 0.913, 0.25], ["Pd", "8e", 0.365, 0, 0], ["Ga", "4c", 0, 0.6354, 0.25]], "relaxed_in": "r²SCAN", "starting_structure": "a calculated one from the Alexandria database"}, "values": {"filled_shells": {"Ba 5p": {"electrons_per_atom": 6.0, "centre_eV": -13.89, "lower_mark_eV": -14.2, "upper_mark_eV": -13.6}, "Pd 4d": {"electrons_per_atom": 9.5, "centre_eV": -2.81, "lower_mark_eV": -3.9, "upper_mark_eV": -1.8}, "Ga 4s": {"electrons_per_atom": 1.4, "centre_eV": -6.24, "lower_mark_eV": -7.7, "upper_mark_eV": -0.9}, "Ga 4p": {"electrons_per_atom": 2.2, "centre_eV": -2.71, "lower_mark_eV": -4.9, "upper_mark_eV": -0.4}}, "states_at_the_fermi_level_per_eV_per_atom": 0.36, "mean_states_per_eV_per_atom_in_ranges_from_the_fermi_level": {"−1.5 to 0 eV": 0.39, "−0.3 to 0 eV": 0.38, "0 to 0.3 eV": 0.33, "0 to 1.5 eV": 0.52}, "shares_at_the_fermi_level_percent": {"Ba 5d": 36, "Ga 4p": 19, "Pd 4d": 15, "Ga 4s": 6, "the rest": 25}, "states_at_the_fermi_level_per_eV_per_atom_of_its_element": {"Ba 5d": 0.39, "Pd 4d": 0.1, "Ga 4s": 0.12, "Ga 4p": 0.41}}, "ground_state": {"method": "r²SCAN", "program": "our DFT code", "energy_above_hull_meV_per_atom": 83, "magnetic_order": "none"}, "notes_on_the_results": {"notes": ["Within 1.5 eV of the Fermi level the density of states, per eV and atom and averaged over about 0.1 eV, is highest (1.13) at the lower end of that range. Within 1.5 eV of the Fermi level it is lowest (0.27) at −0.35 eV."]}, "run_times": {"this_property": ["Our DFT code, r²SCAN single point with density of states, 2 runs (12 atoms, 175 k-points, 972-point k-mesh for the density of states): 27 to 68 s each on 16 vCPUs.", "Of these, the runs added for the analysis of the shells (methods run: r²SCAN) used 7.2 vCPU-minutes.", "Of these, the runs added for the analysis of the Fermi level (methods run: r²SCAN) used 18 vCPU-minutes.", "A calculation may also rest on runs that weren't added for it."]}}